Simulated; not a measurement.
{"formula": "C9H16O4", "space_group": "P-1", "property": "spin–orbit splittings at the band edges", "method": {"name": "r²SCAN with spin–orbit coupling", "program": "dft", "known_error": "In our tests on 11 semiconductors with no atom heavier than tellurium, r²SCAN's split-off energies were typically 5% under the measured ones (in Carrier and Wei, arXiv:cond-mat/0403409), while its gaps are usually too narrow, and its spin splittings have had only one test against measurement (Sakano et al., arXiv:1205.3005)."}, "notes": ["The bands, and so the gap, were made self-consistent with spin–orbit coupling, with no atom moved.", "The crystal has an inversion, which with time reversal keeps every level twofold, so no band's spins are split.", "Coordinates of k are in the reciprocal axes of the conventional cell.", "The remaining notes are on the crystal's structure and ground state.", "In a crystal of molecules, the gap in r²SCAN+rVV10 was typically 35 to 45% narrower than by G₀W₀ in our tests."], "values": {"r²SCAN_gap_without_the_coupling_eV": 4.31, "r²SCAN_gap_with_the_coupling_eV": 4.31, "valence_top_at": "zone-boundary point k = (0.5, 0, 0)", "conduction_bottom_at": "Γ", "valence_spin_splitting_meV": 0, "valence_spin_splitting_coefficient_α_eV_Å": 0, "conduction_spin_splitting_meV": 0, "conduction_spin_splitting_coefficient_α_eV_Å": 0}, "structure": {"cell": {"a": 7.225, "b": 7.789, "c": 8.418, "alpha": 89.65, "beta": 106.69, "gamma": 90.89}, "sites": [["C", "2i", 0.0121, 0.2658, 0.363], ["C", "2i", 0.0795, 0.1726, 0.2301], ["C", "2i", 0.0809, 0.8366, 0.9286], ["C", "2i", 0.174, 0.8109, 0.6128], ["C", "2i", 0.2304, 0.7038, 0.4828], ["C", "2i", 0.267, 0.9108, 0.913], ["C", "2i", 0.3326, 0.8181, 0.7782], ["C", "2i", 0.4103, 0.7669, 0.4411], ["C", "2i", 0.4597, 0.6635, 0.3093], ["H", "2i", 0.0125, 0.5995, 0.6737], ["H", "2i", 0.1271, 0.2639, 0.4804], ["H", "2i", 0.1149, 0.0394, 0.269], ["H", "2i", 0.11, 0.7003, 0.3689], ["H", "2i", 0.1357, 0.3494, 0.9389], ["H", "2i", 0.1462, 0.9434, 0.5667], ["H", "2i", 0.2067, 0.235, 0.2092], ["H", "2i", 0.2405, 0.0457, 0.8767], ["H", "2i", 0.2515, 0.5711, 0.5272], ["H", "2i", 0.3083, 0.459, 0.0486], ["H", "2i", 0.3762, 0.906, 0.033], ["H", "2i", 0.3746, 0.6871, 0.819], ["H", "2i", 0.3593, 0.336, 0.8254], ["H", "2i", 0.3984, 0.901, 0.4002], ["H", "2i", 0.4614, 0.8847, 0.7643], ["H", "2i", 0.4626, 0.2382, 0.45], ["O", "2i", 0.0628, 0.7863, 0.0618], ["O", "2i", 0.2466, 0.422, 0.9344], ["O", "2i", 0.385, 0.5247, 0.2587], ["O", "2i", 0.403, 0.2624, 0.7434]], "relaxed_in": "r²SCAN+rVV10", "starting_structure": "a measured one from the Crystallography Open Database"}, "ground_state": {"method": "r²SCAN+rVV10", "program": "dft", "energy_above_hull_meV_per_atom": 95, "magnetic_order": "none"}, "notes_on_the_results": {"notes": ["Without the coupling, neither edge is a threefold level that lies clear of the other bands, so no split-off energy is given.", "The remaining notes are on the crystal's structure and ground state.", "Its volume ends 6% smaller than in the measured structure from which it began. The calculation leaves out thermal and zero-point expansion."]}, "run_times": {"this_property": ["r²SCAN single point, 2 runs (58 atoms): 8 s (24 k-points) and 14 s (80 k-points) on 16 vCPUs.", "r²SCAN single point with band energies, 3 runs (58 atoms, 24 k-points): from 9 s to 17 s (both of those: bands at 30 k-points) on 16 vCPUs, summing to 43 s.", "r²SCAN+SOC single point with band energies (58 atoms, 24 k-points, with a search for the band edges over many further k-points): 25 s on 16 vCPUs (Intel Xeon).", "Together these used 24 vCPU-minutes."]}}